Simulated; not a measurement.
{"reaction": "Y(NEt2)3 + H2O → Y(NEt2)2(OH) + HNEt2", "what": "Exchange of NEt2 in tris(diethylamido)yttrium with H2O, in the gas", "ligands": {"NEt2": "diethylamido", "OH": "hydroxo"}, "about": "Each species is calculated as one uncharged molecule in vacuum, in its lowest form found, whatever its form in a real solid, liquid or vapour. Molecules are chosen to fill series, and some have never been made.", "series": ["Exchange of NEt2 in M(NEt2)3 with H2O, in the gas", "Exchange of X in YX3 with H2O, in the gas"], "method": {"program": "The DFT code, in Gaussian basis sets, with all electrons and scalar relativity (X2C).", "structures": "Shapes, conformers and spins were searched with the learned potential OrbMol-v2. The lowest few of each spin were then relaxed in PBE0-D3(BJ), which also gave the harmonic vibrations. That used x2c-TZVPPall on C and H, and the energies' basis on other atoms.", "energies": "Single points on those structures, each with a search for lower electronic states, in x2c-TZVPPall (quadruple zeta from K on) with added diffuse functions, and with no counterpoise correction. Open shells are unrestricted, and so is a singlet where that lowers it. Each species has the spin that is lowest in ωB97M-V, which is the main method. ωB97M(2) is a double hybrid.", "CCSD(T)": "On restricted Hartree–Fock orbitals, in x2c-TZVPPall, plus MP2's change on going to x2c-QZVPPall with added diffuse functions. Hf to Hg instead have cc-pwCVTZ-PP and cc-pwCVQZ-PP, with core potentials. The valence is correlated, with any shells just under it, and the rest is frozen. It isn't extrapolated to a complete basis.", "thermal_terms": "An ideal gas at 1 bar, of rigid rotors with PBE0-D3(BJ)'s unscaled harmonic vibrations. The entropy of modes under about 100 cm⁻¹ is damped by Grimme's formula. Only one conformer counts, so entropies and free energies of floppy molecules are rough. All the methods share these terms, and the spin–orbit shift.", "charges_and_bond_orders": "Intrinsic charges and spin populations come from the DFT code's own form of intrinsic atomic orbitals, and bond orders are Wiberg–Mayer indices in similar orbitals.", "spin_orbit_coupling": "Its shift is that of self-consistent two-component PBE0, in a triple-zeta basis with spin–orbit core potentials on heavy atoms. A light degenerate radical has its first-order lowering instead, and a free F, Cl or Br atom has its hydride's shift plus that lowering (an atom's from the DFT code's built-in PBE atom)."}, "check_against_measurements": "This reaction counts as unchecked, as the check had too few cases like it. On 30 measured exchange enthalpies (nearly all the mean, per ligand, of replacing all of a centre's halides, methyls or hydrides with HF or water), ωB97M-V is off by a mean of 5 kJ/mol (11%), and passes the marks that were set beforehand.", "check_of_the_search": "Of 139 random reactions that were searched again, with 2.5 times the effort and other random starts, 0 of 263 species and 2 of 32 saddles came out over 4 kJ/mol lower. The largest fall in a barrier was 41 kJ/mol (13%). The reaction enthalpies moved by a mean of 0.1 kJ/mol (0.04%). That leaves out 1 whose repeat hadn't ended.", "products_less_reactants": {"enthalpy_at_298_K_kJ_per_mol": {"ωB97M-V": -67.4, "PBE0-D3(BJ)": -61.7, "r²SCAN-D4": -65.4, "ωB97M(2)": -67.6, "CCSD(T)": -62.0}, "agreement": "The 5 values agree on its sign. They span 6 kJ/mol, or 9% of ωB97M-V's.", "its_parts_kJ_per_mol": {"ωB97M-V electronic energy": -72.0, "spin–orbit shift": 0.0, "PBE0-D3(BJ) zero-point energy": 8.2, "heating to 298 K": -3.6}, "PBE0-D3(BJ)_entropy_at_298_K_J_per_mol_K": 56, "ωB97M-V_Gibbs_energy_at_1_bar_kJ_per_mol": {"298 K": -84, "500 K": -97, "700 K": -110}, "D3(BJ)_dispersion's_part_of_PBE0's_value_kJ_per_mol": 24.1}, "barrier": {"path": "One step, in the reactant's spin, in which one molecule of the co-reactant binds to the centre, and passes a hydrogen to the leaving ligand's donor atom. No other mechanism was searched, and one may be faster. Any complex of the two reactants isn't calculated here. Where a Lewis acid meets a base such as NH3 or H2O, the barrier from their complex can be higher by 100 kJ/mol or more.", "no_result": "The learned potential OrbMol-v2 found a saddle point, but neither PBE0-D3(BJ) nor ωB97M-V gave one from it that joins these reactants and products. That doesn't show that there is none."}, "species": [{"species": "Y(NEt2)3", "name": "tris(diethylamido)yttrium", "formula": "C12H30N3Y", "spin": "singlet", "starts_relaxed": {"by the learned potential": 64, "by DFT, until clearly higher": 2}, "in_PBE0-D3(BJ)": {"bonds_to_the_centre": [{"ligand": "NEt2", "count": 3, "distances_Å": {"Y–N": 2.173}, "bond_order": 0.83, "relaxed_force_constant_N_per_m": 200, "ligand's_intrinsic_charge_e": -0.39}], "angles_degrees": {"N–Y–N": [114]}, "centre's_charge_e": {"intrinsic": 1.18, "Bader": 2.09}, "dipole_moment_D": 3.32, "highest_filled_level_eV": -5.07, "orbital_gap_eV": 4.34, "zero_point_energy_kJ_per_mol": 1079.8, "entropy_at_298_K_J_per_mol_K": 665, "strongest_harmonic_infrared_bands_[cm⁻¹,km/mol]": [[1198, 285], [1221, 253], [2920, 1116], [2967, 138], [3124, 171]], "atoms_Å": "Y 0.000 0.000 0.000; C 0.693 -0.751 2.752; C -0.566 0.071 2.994; N -1.183 0.474 1.760; C -2.424 1.158 1.987; C -3.060 1.639 0.698; H 0.462 -1.676 2.200; H 1.459 -0.178 2.210; H 1.155 -1.070 3.686; H -1.259 -0.532 3.608; H -0.297 0.940 3.623; H -2.271 2.027 2.652; H -3.141 0.509 2.521; H -4.013 2.134 0.892; H -2.411 2.356 0.187; H -3.238 0.808 0.011; C 1.026 3.254 0.933; C 2.134 2.564 0.164; N 1.776 1.231 -0.229; C 2.815 0.609 -1.003; C 2.482 -0.841 -1.326; H 0.751 2.687 1.826; H 0.128 3.355 0.318; H 1.329 4.256 1.245; H 2.385 3.176 -0.722; H 3.051 2.560 0.781; H 3.780 0.630 -0.465; H 2.997 1.144 -1.953; H 1.569 -0.927 -1.932; H 2.375 -1.438 -0.407; H 3.275 -1.320 -1.901; C -0.587 1.897 -2.927; C -1.383 0.608 -2.979; N -1.171 -0.209 -1.818; C -1.973 -1.402 -1.856; C -1.669 -2.321 -0.681; H -0.889 2.508 -2.071; H -0.742 2.490 -3.830; H 0.483 1.698 -2.827; H -1.118 0.059 -3.901; H -2.454 0.857 -3.088; H -1.803 -1.967 -2.790; H -3.055 -1.172 -1.846; H -2.264 -3.233 -0.716; H -1.894 -1.843 0.283; H -0.617 -2.648 -0.696"}}, {"species": "H2O", "name": "water", "formula": "H2O", "smiles": "O", "spin": "singlet"}, {"species": "Y(NEt2)2(OH)", "name": "bis(diethylamido)(hydroxo)yttrium", "formula": "C8H21N2OY", "spin": "singlet", "starts_relaxed": {"by the learned potential": 60, "by DFT, until clearly higher": 2}, "in_PBE0-D3(BJ)": {"bonds_to_the_centre": [{"ligand": "NEt2", "count": 1, "distances_Å": {"Y–N": 2.179}, "bond_order": 0.8, "relaxed_force_constant_N_per_m": 199, "ligand's_intrinsic_charge_e": -0.42}, {"ligand": "NEt2", "count": 1, "distances_Å": {"Y–N": 2.168}, "bond_order": 0.83, "relaxed_force_constant_N_per_m": 205, "ligand's_intrinsic_charge_e": -0.4}, {"ligand": "OH", "count": 1, "distances_Å": {"Y–O": 2.031}, "bond_order": 0.93, "relaxed_force_constant_N_per_m": 276, "ligand's_intrinsic_charge_e": -0.46}], "angles_degrees": {"N–Y–N": [114], "N–Y–O": [118, 119]}, "centre's_charge_e": {"intrinsic": 1.29, "Bader": 2.15}, "dipole_moment_D": 2.28, "highest_filled_level_eV": -5.27, "orbital_gap_eV": 4.36, "zero_point_energy_kJ_per_mol": 752.2, "entropy_at_298_K_J_per_mol_K": 577, "strongest_harmonic_infrared_bands_[cm⁻¹,km/mol]": [[261, 134], [376, 126], [590, 186], [1198, 182], [2927, 678]], "atoms_Å": "Y 0.000 0.000 0.000; C -2.593 0.393 2.361; C -2.896 1.218 1.127; N -1.860 1.128 0.134; C -2.138 1.984 -0.989; C -1.134 1.783 -2.114; H -3.408 0.458 3.084; H -1.683 0.747 2.854; H -2.443 -0.660 2.110; H -3.048 2.268 1.432; H -3.867 0.896 0.709; H -3.148 1.787 -1.390; H -2.138 3.051 -0.704; H -1.359 2.415 -2.973; H -0.111 2.031 -1.805; H -1.162 0.747 -2.486; C -1.410 -2.488 -0.664; C -0.833 -2.854 0.697; N 0.021 -1.811 1.193; C 0.666 -2.166 2.424; C 1.511 -1.025 2.956; H -2.031 -1.581 -0.616; H -0.610 -2.353 -1.409; H -2.055 -3.273 -1.060; H -0.285 -3.807 0.596; H -1.670 -3.066 1.386; H -0.080 -2.446 3.189; H 1.304 -3.059 2.296; H 2.023 -1.303 3.878; H 0.889 -0.152 3.179; H 2.268 -0.726 2.226; O 1.748 1.013 -0.207; H 2.478 1.623 -0.231"}}, {"species": "HNEt2", "name": "diethylamine", "formula": "C4H11N", "smiles": "CCNCC", "spin": "singlet"}], "run_times": ["search over shapes, conformers and spins, with the learned potential OrbMol-v2, 4 runs (3 to 46 atoms): 13 to 1,178 s each on 4 vCPUs (AMD EPYC).", "PBE0-D3(BJ) relaxations and vibrations, in the DFT code, 2 runs (33 to 46 atoms): 519 to 730 s each on 16 vCPUs (AMD EPYC).", "single points in four functionals, with PBE0's charges and bond orders, in the DFT code, 2 runs (33 to 46 atoms): 329 to 370 s each on 16 vCPUs (AMD EPYC).", "PBE0-D3(BJ) relaxations and vibrations, in the DFT code, 2 runs (3 to 16 atoms): 7 to 40 s each on 4 vCPUs (AMD EPYC).", "single points in four functionals, with PBE0's charges and bond orders, in the DFT code, 2 runs (3 to 16 atoms): 13 to 66 s each on 4 vCPUs (AMD EPYC).", "PBE0 single points without and with spin–orbit coupling, in the DFT code, 2 runs (33 to 46 atoms): 46 to 53 s each on 16 vCPUs (AMD EPYC).", "CCSD(T) in a triple-zeta basis, and MP2 in a quadruple-zeta one, in the DFT code, 2 runs (33 to 46 atoms): 57 to 221 s each on one H200.", "PBE0 single points without and with spin–orbit coupling, in the DFT code, 2 runs (3 to 16 atoms): 3 to 6 s each on 4 vCPUs (AMD EPYC).", "CCSD(T) in a triple-zeta basis, and MP2 in a quadruple-zeta one, in the DFT code (3 atoms): 3 s on 4 vCPUs (AMD EPYC).", "CCSD(T) in a triple-zeta basis, and MP2 in a quadruple-zeta one, in the DFT code (16 atoms): 30 s on 16 vCPUs (AMD EPYC).", "search for the saddle point, with the learned potential OrbMol-v2 (49 atoms): 3,486 s on 4 vCPUs (AMD EPYC).", "PBE0-D3(BJ) saddle search and vibrations, in the DFT code (49 atoms): 2,908 s on 32 vCPUs (Intel Xeon).", "ωB97M-V saddle search, relaxations and vibrations, in the DFT code (49 atoms): 97 s on one H200."]}